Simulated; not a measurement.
{"formula": "CuAu5", "space_group": "Cmmm", "property": "optical response and colour of a metal", "method": {"name": "r²SCAN", "program": "dft", "known_error": "In our tests on 21 metals, its reflectance near 633 nm missed the measured one by 4 percentage points in the median, but by 19 to 28 in copper, TiN and AuAl₂, and in an earlier test by 38 in VN."}, "notes": ["The spectrum is that of independent particles, without local fields or spin–orbit coupling. The free electrons' damping isn't calculated, but taken as 0.1 eV. The transitions between bands are smeared by 0.1 eV, and their lifetimes, which would smooth peaks and dips, are left out.", "A reflectance is a flat surface's at normal incidence, and the colour is that of its mirror reflection in daylight. They and ε are means over polarisations. The film is free-standing and has that mean ε, and the sunlight is AM1.5G. The sphere is far smaller than the wavelength, and a value for a range is a mean over photon energy.", "r²SCAN puts the filled d bands of Au too high, so any transitions from them begin too low, in a true metal by some tenths of an eV.", "The lowest plasmon is taken as the first energy at which ε₁ rises through zero with an ε₂ under 2, or under 5 if that zero is sharp."], "caution": "The crystal's structure or ground state is in some doubt; see the notes after the results.", "structure": {"cell": {"a": 4.042, "b": 12.314, "c": 4.007}, "sites": [["Cu", "2a", 0, 0, 0], ["Au", "2c", 0.5, 0, 0.5], ["Au", "4i", 0, 0.3387, 0], ["Au", "4j", 0, 0.1622, 0.5]], "relaxed_in": "r²SCAN", "starting_structure": "a calculated one from the Alexandria database"}, "values": {"unscreened_plasma_energy_of_free_electrons_eV": 8.02, "least_unscreened_plasma_energy_over_polarisations_eV": 7.85, "polarisation_of_plasmon_and_onset": "none, as they are those of the mean ε", "lowest_plasmon_eV": null, "interband_onset_eV": null, "reflectance_percent": {"450 nm": 46, "550 nm": 57, "633 nm": 74, "650 nm": 79}, "permittivity_at_633_nm": {"ε1": -8.5, "ε2": 4.9}, "interband_ε2": {"0.5 eV": 57, "0.75 eV": 15, "1 eV": 6.2, "1.25 eV": 3.0, "1.5 eV": 1.6, "2 eV": 4.6, "3 eV": 7.4, "5 eV": 4.6}, "plasmonic_quality_−ε1/ε2_at_633_nm": 1.7, "colour_CIELAB": {"L*": 81, "a*": 6, "b*": 13, "C*": 14}, "sunlight_absorbed_by_an_opaque_piece_percent": 22, "daylight_through_a_10_nm_film_percent": 48, "width_of_hyperbolic_range_eV": 0.0, "absorption_of_a_small_sphere_in_water_um2_per_um3": {"400 to 700 nm": 31, "700 to 1350 nm": 0.96}, "mean_interband_ε2_from_800_to_2500_nm": 11}, "ground_state": {"method": "r²SCAN", "program": "dft", "energy_above_hull_meV_per_atom": 9, "magnetic_order": "none"}, "notes_on_the_results": {"notes": ["The free electrons' plasma energy is 8.02 eV (7.8 along a, 8.1 along b and 8.1 along c). The mean ε₁ first rises through zero at 5.32 eV, but with an ε₂ of 4.4 that is too damped to count as a plasmon. With such a loss a zero counts only if its width is under a fifth of its energy, and this one's width is more than that energy. The mean ε has no plasmon up to 24 eV.", "Up to 8 eV, the mean ε₂ of the transitions between bands has a local peak of 8.2 at 3.4 eV. It is already over 1 at 0.3 eV, the lowest energy that is looked at, so no onset is given.", "The absorption of a small sphere of it in water has no strong, clear peak between 0.5 and 5 eV, but rises to 80 μm² per μm³ by 5 eV. The sphere's plasmon needs ε₁ near −3.5 and a small ε₂.", "From 5.27 eV to 5.37 eV, ε₁ is negative for one polarisation and positive for another. But to count as hyperbolic it has to be larger in size than ε₂ in both, and no such range is 0.05 eV wide. Within that stretch it comes nearest at 5.33 eV, where ε is −0.08 + 4.4i along a, 0.04 + 4.3i along b and 0.08 + 4.4i along c.", "The remaining notes are on the crystal's structure and ground state.", "Another structure of this formula, one from Alexandria in space group P4/mmm, lies 8 meV per atom below the crystal."]}, "run_times": {"this_property": ["r²SCAN single point with independent-particle optics (6 atoms, 576 k-points, 288-point k-mesh for the optics, 91 bands, k·p interpolation between the k-points): 80 s on 4 vCPUs (AMD EPYC)."]}}